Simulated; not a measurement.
{"formula": "C7H5Cl2NO", "space_group": "P-1", "property": "relaxed structure and formation energy", "method": {"name": "r²SCAN+rVV10", "program": "dft", "known_error": "On molecular and organic crystals with hydrogen in our tests, none with a Hubbard U, it put 14 formation energies 0.1 eV per atom below their measured enthalpies, and made volumes 5% too small, on average. Its competing phases and elements may have used any of our builds. Put on one zero, their energies agreed within 0.13 meV per atom in nine of ten, but about one magnetic run in fifty ended in another state."}, "notes": ["The hull is built from a list of measured and predicted phases of these elements, in the same method. Most of those were relaxed by a learned potential and then loosely by DFT, which in a few left the potential's cell as it was.", "The formation energy leaves out zero-point energy, which matters with so much hydrogen.", "The cohesive energy is relative to free atoms, and not to free molecules.", "An organic compound can lie far above the hull and still keep, since its bonds change only over high barriers.", "The groups are judged by their atoms' distances, and leave out bonds to metals.", "A label such as C1 counts that element's sites, in the structure's order.", "The formation energy is relative to graphite, H₂ molecules, O₂ molecules, N₂ molecules and Cl₂ molecules.", "Our list of phases has no other structure of this formula, so none was compared.", "In a crystal of molecules, the gap in r²SCAN+rVV10 was typically 35 to 45% narrower than by G₀W₀ in our tests."], "caution": "Some of these results are doubtful; see the notes after them.", "structure": {"cell": {"a": 3.673, "b": 14.357, "c": 13.915, "alpha": 89.43, "beta": 83.14, "gamma": 87.71}, "sites": [["C", "2i", 0.0687, 0.2526, 0.0853], ["C", "2i", 0.129, 0.279, 0.1791], ["C", "2i", 0.1582, 0.1586, 0.0615], ["C", "2i", 0.0843, 0.688, 0.9863], ["C", "2i", 0.2667, 0.2166, 0.2436], ["C", "2i", 0.2956, 0.0953, 0.125], ["C", "2i", 0.3364, 0.4007, 0.6459], ["C", "2i", 0.3493, 0.1248, 0.2166], ["C", "2i", 0.3947, 0.3725, 0.7386], ["C", "2i", 0.3566, 0.8133, 0.5012], ["C", "2i", 0.4116, 0.3378, 0.5707], ["C", "2i", 0.4029, 0.7796, 0.3212], ["C", "2i", 0.4543, 0.7542, 0.4167], ["C", "2i", 0.5234, 0.2824, 0.7551], ["H", "2i", 0.2318, 0.4702, 0.6311], ["H", "2i", 0.1618, 0.494, 0.0614], ["H", "2i", 0.3099, 0.2407, 0.3147], ["H", "2i", 0.2318, 0.7807, 0.5676], ["H", "2i", 0.3397, 0.4203, 0.7988], ["H", "2i", 0.2198, 0.7222, 0.0408], ["H", "2i", 0.3601, 1.0085, 0.5732], ["H", "2i", 0.3638, 0.0243, 0.102], ["H", "2i", 0.4592, 0.0771, 0.2676], ["H", "2i", 0.4293, 0.7406, 0.1731], ["O", "2i", 0.2178, 0.5606, 0.0669], ["O", "2i", 0.2818, 0.9438, 0.5857], ["N", "2i", 0.056, 0.5996, 0.991], ["N", "2i", 0.4118, 0.9006, 0.4999], ["Cl", "2i", 0.1053, 0.1194, 0.9462], ["Cl", "2i", -0.0219, 0.6086, 0.7795], ["Cl", "2i", 0.2299, 0.8898, 0.2944], ["Cl", "2i", 0.3221, 0.3744, 0.4561]], "relaxed_in": "r²SCAN+rVV10", "before_relaxation": {"source": "a measured one from the Crystallography Open Database", "space_group": "P-1", "cell": {"a": 3.807, "b": 14.371, "c": 14.383, "alpha": 89.11, "beta": 88.55, "gamma": 85.3}, "sites": [["C", "2i", 0.0024, 0.2528, 0.0841], ["C", "2i", 0.0265, 0.2772, 0.1773], ["C", "2i", 0.1303, 0.1616, 0.0621], ["C", "2i", 0.1493, 0.6851, 0.9891], ["C", "2i", 0.1773, 0.2157, 0.2426], ["C", "2i", 0.2785, 0.0995, 0.1266], ["C", "2i", 0.2868, 0.3964, 0.638], ["C", "2i", 0.3035, 0.1275, 0.2165], ["C", "2i", 0.3297, 0.3661, 0.7286], ["C", "2i", 0.3427, 0.8143, 0.4962], ["C", "2i", 0.3944, 0.3363, 0.5672], ["C", "2i", 0.4161, 0.7814, 0.324], ["C", "2i", 0.4559, 0.7547, 0.417], ["C", "2i", 0.4798, 0.2776, 0.7479], ["H", "2i", 0.1872, 0.4563, 0.6248], ["H", "2i", 0.1921, 0.5013, 0.0744], ["H", "2i", 0.1931, 0.234, 0.3039], ["H", "2i", 0.2153, 0.7895, 0.5454], ["H", "2i", 0.2569, 0.4057, 0.7771], ["H", "2i", 0.3027, 0.7081, 0.0307], ["H", "2i", 0.3221, 0.9973, 0.5774], ["H", "2i", 0.3605, 0.0393, 0.1093], ["H", "2i", 0.407, 0.0864, 0.2604], ["H", "2i", 0.4895, 0.7422, 0.1908], ["O", "2i", 0.2371, 0.5562, 0.0729], ["O", "2i", 0.2815, 0.9421, 0.5794], ["N", "2i", 0.0763, 0.6013, 0.9967], ["N", "2i", 0.4151, 0.8984, 0.4988], ["Cl", "2i", 0.1084, 0.1255, 0.9476], ["Cl", "2i", 0.1439, 0.614, 0.7848], ["Cl", "2i", 0.2186, 0.8907, 0.2944], ["Cl", "2i", 0.3302, 0.3748, 0.4533]]}}, "values": {"formation_energy_eV_per_atom": -0.075, "energy_above_hull_meV_per_atom": 400, "cohesive_energy_eV_per_atom": 4.82, "band_gap_eV": 3.08, "gap_is_direct": false, "least_direct_gap_eV": 3.25, "density_g_per_cm3": 1.73, "volume_Å3_per_atom": 11.38, "magnetic_order": "none", "covalent_groups_of_non_metals_per_formula_unit": {"C7H5Cl2NO": 1}, "dimensions_of_bonding": 0, "is_polar": false, "nearest_neighbours_Å": {"H–O": 0.99, "C–H": 1.08, "C–N": 1.28, "C–C": 1.38, "C–Cl": 1.73}, "neighbours": {"C1 and C13": "3 C at 1.41 to 1.46 Å", "C2, C3, C11 and C12": "2 C at 1.38 to 1.41 Å (122 to 123° apart) and 1 Cl at 1.73 to 1.74 Å", "C4 and C10": "1 H at 1.09 Å, 1 N at 1.28 Å and 1 C at 1.45 to 1.46 Å (N–C–C 123 to 124°)", "C5, C6, C7, C8, C9 and C14": "1 H at 1.08 Å and 2 C at 1.38 to 1.39 Å (C–C–C 119 to 120°)", "H1, H3, H4, H5, H6, H8, H9 and H10": "1 C at 1.08 to 1.09 Å", "H2 and H7": "1 O at 0.99 Å, facing 1 N at 1.79 to 1.82 Å (O–H···N 153 to 154°)", "O1 and O2": "1 H at 0.99 Å and 1 N at 1.38 Å", "N1 and N2": "1 C at 1.28 Å and 1 O at 1.38 Å (C–N–O 112 to 113°)", "Cl1, Cl2, Cl3 and Cl4": "1 C at 1.73 to 1.74 Å"}, "lowest_mixture_of_other_formulas": [{"formula": "C", "share_of_atoms": 0.406}, {"formula": "NH4(HCl)3Cl", "space_group": "R3c", "share_of_atoms": 0.25, "formation_energy_eV_per_atom": -0.674, "structure_is_by_analogy": true}, {"formula": "NH4Cl", "space_group": "P-43m", "share_of_atoms": 0.25, "formation_energy_eV_per_atom": -0.706, "structure_is_from": "the Materials Project"}, {"formula": "CO2", "space_group": "Pa-3", "share_of_atoms": 0.094, "formation_energy_eV_per_atom": -1.384, "structure_is_from": "the Materials Project"}], "energy_above_that_mixture_meV_per_atom": 400}, "measured": ["Measured at an unlisted temperature: a = 3.807 Å, b = 14.371 Å, c = 14.383 Å, α = 89.11°, β = 88.55° and γ = 85.30° (Bao, Acta Crystallographica E, 2008; COD 2219836). The relaxed volume is 7.1% smaller. In the measured cell, the relaxed fractional coordinates put the farthest atom 0.65 Å from its measured place."], "notes_on_the_results": {"notes": ["DFT reaches this structure both by itself and after a learned potential has taken the relaxation's first steps. No distortion of lower symmetry was looked for, except any that an order of spins or orbitals brings, so the crystal may be unstable against one.", "The crystal's relaxation moved far from the starting structure.", "Its volume ends 7% smaller than in the measured structure from which it began. The calculation leaves out thermal and zero-point expansion.", "The strongest bonds, judged by their lengths, form separate C₇H₅ONCl₂ groups, and the shortest contact between those is H–N at 1.79 Å. Between atoms other than H it is O–N at 2.71 Å.", "No moments survive from a start with parallel spins.", "The band gap is indirect, from Γ to the zone-boundary point k = (0.5, 0, 0.5). The least direct gap lies at Γ. Here k is in the reciprocal axes of the conventional cell."]}, "run_times": {"relaxation_and_ground_state": ["The learned potential PET-MAD, first guess at the structure, which DFT may not use (64 atoms): 26 s on 4 vCPUs (Intel Xeon).", "r²SCAN+rVV10 single point, 2 runs (64 atoms, 12 k-points, spin-polarised): 12 to 27 s each on 16 vCPUs.", "r²SCAN+rVV10 relaxation, 5 runs (64 atoms): from 13 s (10 k-points, 2 steps) to 68 s (12 k-points, 16 steps) on 16 vCPUs (Intel Xeon), summing to 3.3 min.", "r²SCAN+rVV10 single point with band energies, 3 runs (64 atoms, 16 k-points): from 11 s (bands at 29 k-points) to 32 s (bands at 50 k-points) on 16 vCPUs, summing to 65 s.", "Together these used 82 vCPU-minutes."]}}